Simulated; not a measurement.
{"formula": "Rb3(O2)F5", "space_group": "Cc", "property": "effective masses", "method": {"name": "r²SCAN without spin–orbit coupling or phonons, as the bare bands' conductivity masses, averaged over each edge's carriers at 300 K", "program": "The DFT code and BoltzTraP2 26.3.1"}, "notes": ["A carrier's mass is the harmonic mean over directions.", "The distance to the next band is the least at one k-point, among the states within 0.1 eV of the edge.", "The moments are held in their order, which a real crystal may have lost at 300 K. Another order, even of nearly the same energy, can halve or double a heavy mass.", "Values are capped at 50 mₑ. A heavier mass is only rough, and the interpolation's noise can make it far too light.", "Coordinates of k are in the reciprocal axes of the conventional cell.", "The remaining notes are on the crystal's structure and ground state.", "Where the moments lie on non-metals, the gap in r²SCAN can be far narrower than a hybrid functional's.", "r²SCAN can choose the wrong magnetic order, or give one to a crystal that really has none."], "caution": "Some of these results are doubtful; see the notes after them.", "values": {"electron_mass_mₑ": "over 50", "electron_masses_by_direction_mₑ": {"at 6° from a": "over 50", "along b": "over 50", "at 6° from the normal to the ab plane": "over 50"}, "electron_density_of_states_mass_mₑ": 23, "effective_density_of_conduction_states_at_300_K_per_cm3": 2.7e+21, "conduction_bottom_at": "zone-boundary point k = (0.5, 0.5, 0)", "distance_to_the_next_conduction_band_of_its_spin_eV": 0.02, "hole_mass_mₑ": "over 50", "hole_masses_by_direction_mₑ": {"along c": "over 50", "along b": "over 50", "normal to the bc plane": "over 50"}, "hole_density_of_states_mass_mₑ": 40, "effective_density_of_valence_states_at_300_K_per_cm3": 6.5e+21, "valence_top_at": "Γ", "distance_to_the_next_valence_band_of_its_spin_eV": 0.01}, "structure": {"cell": {"a": 11.736, "b": 10.892, "c": 7.394, "beta": 107.79}, "sites": [["Rb", "4a", 0, 0.0396, 0], ["Rb", "4a", 0.144, 0.4056, 0.7978], ["Rb", "4a", 0.3533, 0.0997, 0.6939], ["O", "4a", 0.2839, 0.2339, 0.2021], ["O", "4a", 0.3578, 0.195, 0.1341], ["F", "4a", 0.122, 0.1469, 0.7612], ["F", "4a", 0.1858, 0.0175, 0.3451], ["F", "4a", 0.3143, 0.4789, 0.1537], ["F", "4a", 0.3754, 0.3556, 0.7363], ["F", "4a", 0.4977, 0.0211, 0.4944]], "relaxed_in": "r²SCAN", "starting_structure": "a calculated one from the Alexandria database"}, "ground_state": {"method": "r²SCAN", "program": "dft", "energy_above_hull_meV_per_atom": 47, "magnetic_order": "antiferromagnetic", "kind_of_order_is_decided_in_this_method": false}, "notes_on_the_results": {"notes": ["Electrons, whose edge lies at the zone-boundary point k = (0.5, 0.5, 0): 81 mₑ at 6° from a, 84 along b and 570 at 6° from the normal to the ab plane, with a harmonic mean of 120. Their density-of-states mass, with all bands and valleys, is 22.6 mₑ. At the edge's own wavevector, the next band of its spin lies 0.08 eV higher. Among the states within 0.1 eV of the edge, that vertical distance falls to about 0.02 eV.", "The valence band comes within 0.02 eV of its top at the zone-boundary point k = (0.5, 0.5, 0) too.", "Holes, whose edge lies at Γ: 210 mₑ along c, 11000 along b and 14000 normal to the bc plane, with a harmonic mean of 610. Their band comes within 0.02 eV of that edge at the zone-boundary point k = (0.5, 0.5, 0), where the gap counts as direct. Their density-of-states mass, with all bands and valleys, is 40.4 mₑ. At the edge's own wavevector, the next band of its spin lies 0.03 eV lower. Among the states within 0.1 eV of the edge, that vertical distance falls to about 0.01 eV.", "The gap of these bands, 1.12 eV, is well under HSE06's, 2.91, so their edges may be other states than the real ones, or have other shapes.", "The remaining notes are on the crystal's structure and ground state.", "The crystal's relaxation began in space group C2/c with 20 atoms in the primitive cell, and didn't keep that symmetry.", "The magnetic order is undecided, since the lowest states are too close to rank with confidence.", "The gap depends on the order: in r²SCAN and on the same k-points, another state, with a net moment of 2.0 μB per formula unit, has a gap that is 0.06 eV wider."], "on_the_method": {"known_error": "We have no test on magnets or on bands as narrow as its electrons' and holes', whose masses depend strongly on the functional, and whose real carriers often hop as small polarons."}}, "run_times": {"this_property": ["r²SCAN single point with band energies, 4 runs (20 atoms, 96 k-points, spin-polarised): from 46 s (bands at 32 k-points) to 3.0 min (bands at 320 k-points) on 16 vCPUs (Intel Xeon), summing to 7.4 min.", "BoltzTraP2, band interpolation and Boltzmann transport (20 atoms, 16 bands, 61 irreducible k-points): 5 s on 4 vCPUs (Intel Xeon).", "Together these used 2.0 vCPU-hours."]}}